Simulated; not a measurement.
{"formula": "Sc2Mg2Au3", "space_group": "R-3m", "property": "optical response and colour of a metal", "method": {"name": "r²SCAN", "program": "dft", "known_error": "In our tests on 21 metals, its reflectance near 633 nm missed the measured one by 4 percentage points in the median, but by 19 to 28 in copper, TiN and AuAl₂, and in an earlier test by 38 in VN."}, "notes": ["The spectrum is that of independent particles, without local fields or spin–orbit coupling. The free electrons' damping isn't calculated, but taken as 0.1 eV. The transitions between bands are smeared by 0.1 eV, and their lifetimes, which would smooth peaks and dips, are left out.", "A reflectance is a flat surface's at normal incidence, and the colour is that of its mirror reflection in daylight. They and ε are means over polarisations. The film is free-standing and has that mean ε, and the sunlight is AM1.5G. The sphere is far smaller than the wavelength, and a value for a range is a mean over photon energy. The dip is the lowest clear local minimum from 390 to 750 nm, and its place is only rough.", "r²SCAN puts the filled d bands of Au too high, so any transitions from them begin too low, in a true metal by some tenths of an eV.", "The lowest plasmon is taken as the first energy at which ε₁ rises through zero with an ε₂ under 2, or under 5 if that zero is sharp. The strongest peak of energy loss can lie far higher. Over 8 eV ε₁ often grazes zero, so the plasmon can be many eV wide, and another zero could have counted. Its energy hasn't been tested against measurement."], "structure": {"cell": {"a": 4.604, "c": 23.401}, "sites": [["Sc", "6c", 0, 0, 0.1232], ["Mg", "6c", 0, 0, 0.3718], ["Au", "3a", 0, 0, 0], ["Au", "6c", 0, 0, 0.2434]], "relaxed_in": "r²SCAN", "starting_structure": "a calculated one from the Alexandria database"}, "values": {"unscreened_plasma_energy_of_free_electrons_eV": 3.39, "least_unscreened_plasma_energy_over_polarisations_eV": 3.3, "polarisation_of_plasmon_and_onset": "none, as they are those of the mean ε", "lowest_plasmon_eV": 10.87, "interband_onset_eV": null, "reflectance_percent": {"450 nm": 56, "550 nm": 54, "633 nm": 63, "650 nm": 64}, "permittivity_at_633_nm": {"ε1": -9.8, "ε2": 18}, "dip_in_reflectance": {"wavelength_nm": 530, "reflectance_percent": 53}, "interband_ε2": {"0.5 eV": 41, "0.75 eV": 46, "1 eV": 55, "1.25 eV": 41, "1.5 eV": 26, "2 eV": 16, "3 eV": 6.9, "5 eV": 4.3}, "plasmonic_quality_−ε1/ε2_at_633_nm": 0.55, "colour_CIELAB": {"L*": 80, "a*": 6, "b*": 2, "C*": 6}, "sunlight_absorbed_by_an_opaque_piece_percent": 37, "daylight_through_a_10_nm_film_percent": 31, "width_of_hyperbolic_range_eV": 0.0, "absorption_of_a_small_sphere_in_water_um2_per_um3": {"400 to 700 nm": 23, "700 to 1350 nm": 4.2}, "mean_interband_ε2_from_800_to_2500_nm": 43}, "ground_state": {"method": "r²SCAN", "program": "dft", "energy_above_hull_meV_per_atom": 94, "magnetic_order": "none"}, "notes_on_the_results": {"notes": ["The free electrons' plasma energy is 3.39 eV (3.4 across c and 3.3 along c). The mean ε₁ first rises through zero at 0.58 eV, but with an ε₂ of 45 that is too damped to count as a plasmon. The lowest zero that is sharp, or has little loss, is the plasmon at 10.87 eV.", "Up to 8 eV, the mean ε₂ of the transitions between bands has local peaks of 55 at 1.0 eV and 6.1 at 6.2 eV. It is already over 1 at 0.3 eV, the lowest energy that is looked at, so no onset is given. A clear window, in which it stays under 1 just above the plasmon, is looked for only where the plasmon lies under 5 eV.", "At 633 nm, by axis, ε is −6.8 + 15i across c and −16 + 24i along c. Depending on the polarisation, it reflects 60% across c and 71% along c, a contrast of 11 points.", "Between 0.5 and 5 eV, a small sphere of it in water absorbs with its most prominent peak at 4.96 eV, where its cross-section for each volume is 116 μm² per μm³ and ε is −2.5 + 3.9i. The sphere's plasmon needs ε₁ near −3.5 and a small ε₂.", "From 3.83 eV to 4.69 eV, ε₁ is negative for one polarisation and positive for another, and that is the widest of several such stretches. But to count as hyperbolic it has to be larger in size than ε₂ in both, and no such range is 0.05 eV wide. Within that stretch it comes nearest at 4.32 eV, where ε is −2.9 + 7.7i across c and 2.5 + 6.8i along c."]}, "run_times": {"this_property": ["r²SCAN single point with independent-particle optics (7 atoms, 500 k-points, 102 bands, k·p interpolation between the k-points): 80 s on 4 vCPUs (Intel Xeon)."]}}